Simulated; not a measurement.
{"material": "amorphous Al₅₇Hf₄₃ oxynitride with 5% N", "nominal_atomic_percent": {"Al": 21.32, "Hf": 16.09, "N": 3.13, "O": 59.46}, "how_its_cells_were_made": "The learned potential PET-MAD-S 1.6 cooled 6 melts of about 99 atoms (starting temperature 3800 to 4300 K) at 84 to 94 K/ps, with its pressure corrected to DFT's, to 45% of their starting temperature, and then to 300 K in a few ps. VASP, in r²SCAN+rVV10 without spin, then relaxed each glass's atoms and volume at 0 K. Springs kept the hot anions from pairing. So fast a quench leaves more disorder than a real glass has, and the composition may really crystallise or unmix.", "cells": 6, "density": {"method": "The volume that VASP's r²SCAN+rVV10 gave after the learned potential's quench.", "known_error": "It was 4% from the measured density (root mean square) in 45 oxide glasses and dense films.", "g_per_cm3": 6.46}, "thermal_conductivity": {"method": "Calculated by the harmonic theory of Allen and Feldman, in r²SCAN+rVV10 without spin, by our plane-wave PAW DFT code. That relaxed each cell's atoms again at its volume, to 0.003 eV/Å, and found its force constants by perturbation theory, at 500 eV and Γ. They were interpolated to 4×4×4 wavevectors, with the long-ranged forces of the Born charges. A mode's diffusivity sums its couplings to the others by the heat flux, and we gave that sum's delta function a Gaussian's standard deviation of 1.4 meV, which is four spacings of the lower half of the modes. The modes have Bose–Einstein statistics, and the structure is frozen at every temperature. Anharmonicity, the long free paths of sound waves, any electrons' heat and a film's interfaces are left out.", "known_error": "It usually reads low, and it failed its check on films. For about 55 bulk oxide glasses at room temperature, it gave a median 0.8 of the measured value, and 0.65 to 1.1 for eight in ten. About a quarter of those were measured as diffusivities, which we multiplied by our own heat capacities. For 19 oxide and nitride films the median was 0.8 too, but that range was 0.5 to 1.6, and it predicted the changes between one laboratory's films no better than assuming none. In–Zn and In–Ga–Zn oxides read 0.45 to 0.75, and no oxide of Hf or Zr could be checked. Other temperatures are nearly unchecked, and the cold values can be much lower still, as Si₃N₄'s was at 100 K.", "numerical_tests": "In tests on three to fourteen oxide cells each, other k-points, a higher cutoff or HSE06 moved the value at 300 K by under 2%. Twice the atoms moved Al₂O₃'s by 2%, and SiO₂'s by −1 ± 8%. VASP's force constants, with our own sum, agreed within 3% in two cells.", "cautions": ["Some of these results are doubtful; see the notes after them."], "at_300_k_w_per_m_k": 0.896, "its_standard_error_over_the_cells": 0.02, "by_cell_at_300_k_w_per_m_k": {"1": 0.866, "2": 0.93, "3": 0.847, "4": 0.959, "5": 0.889, "6": 0.887}, "thermal_diffusivity_at_300_k_mm2_per_s": 0.356, "by_temperature_w_per_m_k": {"100 K": 0.36, "150 K": 0.543, "200 K": 0.694, "250 K": 0.81, "300 K": 0.896, "400 K": 1.01, "500 K": 1.07, "600 K": 1.11}, "notes_on_the_results": {"cautions": ["In cell 2, the Bragg reflections are near or over our limit for a glass, so there may be some crystalline order."]}}, "minimum_thermal_conductivity": {"method": "Cahill and Pohl's formula, for comparison, with the speeds of sound from Voigt's averages of VASP's r²SCAN+rVV10 elastic constants. For those a learned potential proposed how the ions follow a strain.", "known_error": "For about 75 oxides and nitrides, the value at 300 K was a median 1.0 times the measured one, and 0.7 to 1.6 for eight in ten. Such cells' Young's moduli average about a fifth under the measured ones, so the speeds are probably a tenth low.", "longitudinal_and_transverse_speeds_km_per_s": [5.78, 3.13], "at_300_k_w_per_m_k": 1.1, "at_high_temperature_w_per_m_k": 1.3}, "thermodynamics": {"method": "Our harmonic sums over the same r²SCAN+rVV10 modes of our DFT code, at constant volume.", "known_error": "They weren't checked against measurements. They leave out anharmonicity, expansion, the glass transition and the configurational entropy.", "heat_capacity_j_per_g_k": {"100 K": 0.136, "150 K": 0.218, "200 K": 0.29, "250 K": 0.346, "300 K": 0.39, "400 K": 0.448, "500 K": 0.483, "600 K": 0.504}, "vibrational_entropy_at_300_k_j_per_k_and_mole_of_atoms": 16.3, "zero_point_energy_mev_per_atom": 80.2}, "vibrations": {"method": "Our sums over the same harmonic r²SCAN+rVV10 modes and Allen–Feldman diffusivities of our DFT code, with the cells pooled. A participation ratio is 1 where all atoms share a mode's energy equally.", "known_error": "They weren't checked against measurements. In four cells of various glasses, VASP's wavenumbers agreed within about 5 cm⁻¹ (root mean square). So small a cell describes the lowest band poorly, and overstates a localised mode's participation ratio.", "columns": ["per cent of the modes", "their mean diffusivity in mm²/s", "per cent of the conductivity at 300 K", "their mean participation ratio at Γ", "per cent of the infrared intensity at Γ, by the Born charges of every cell"], "by_wavenumber_per_cm": {"0 to 100": [6.1, 0.603, 14.6, 0.16, 0.6], "100 to 200": [14.1, 0.354, 19.4, 0.25, 4.1], "200 to 300": [13.6, 0.345, 16.9, 0.41, 8.8], "300 to 400": [14.0, 0.353, 15.9, 0.42, 14.5], "400 to 500": [14.1, 0.351, 13.9, 0.4, 17.9], "500 to 600": [12.2, 0.309, 8.9, 0.37, 20.7], "600 to 700": [9.6, 0.279, 5.2, 0.31, 15.4], "700 to 800": [8.9, 0.252, 3.4, 0.25, 10.2], "800 to 900": [5.8, 0.244, 1.7, 0.17, 5.9], "900 to 1000": [1.4, 0.158, 0.2, 0.06, 1.8], "1000 to 1100": [0.1, 0.028, 0.0, 0.02, 0.1]}}, "dielectric_response": {"method": "Perturbation theory in r²SCAN+rVV10 by our DFT code, on a shifted 2×2×2 mesh, with the ions' part from the harmonic modes at Γ. One soft mode can dominate that part in a cell, so these are medians over every cell.", "known_error": "These weren't themselves checked against measurements. In 356 oxide cells both constants were a median 2% above those of a method in VASP, whose static constant erred by about 25% against measured oxides. That one was 1.6 to 1.8 times too high for five of nine films with much La or Zr, and only 0.4 to 0.6 of the four highest measured constants, those of Nb₂O₅, SrTa₂O₆, LaLuO₃ and a bismuth borate.", "electronic_dielectric_constant": 3.7, "static_dielectric_constant": 13.5, "mean_born_charges_e": {"Al": 2.92, "Hf": 4.67, "N": -2.63, "O": -2.17}}, "run_times": ["r²SCAN+rVV10 relaxation, perturbation theory with a field and Allen–Feldman sums in our DFT code, 6 runs (99 to 101 atoms): 455 to 585 s each on 16 vCPUs (AMD EPYC)."]}